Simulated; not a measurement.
{"formula": "NbCoIr", "space_group": "P6_3/mmc", "property": "Bader charges", "method": {"name": "r²SCAN, with Bader's analysis of the density", "program": "our DFT code", "known_error": "In our tests on over 100 crystals, our DFT code's and VASP's mean charges of an element differed by 0.01 e in the median, and by about 0.3 e at most, in perchlorates, where our DFT code's match a calculation with all the electrons."}, "notes": ["A Bader charge is not an oxidation state: in a salt it's usually smaller, and in an alloy it also counts how the atoms share the space.", "Our own script averages the atoms' charges, and gives any maximum of the density on a bond between two like atoms of a non-metal or metalloid to those atoms.", "Electrons between the atoms, as in an electride, count as an atom's unless the density has a maximum there.", "The values leave out spin–orbit coupling.", "The remaining notes are on the crystal's structure and ground state.", "r²SCAN puts the magnetic metals Cr, Fe and Co too low in energy beside many of their compounds, so one that has been made can seem unstable, most of all where that element is among its competing phases.", "r²SCAN can give a metal moments that are too large, or that the real one lacks, and can choose the wrong order."], "values": {"mean_charges_e": {"Nb": 1.41, "Co": -0.28, "Ir": -1.13}, "mean_basin_volumes_Å3": {"Nb": 11.9, "Co": 11.6, "Ir": 18.3}}, "structure": {"cell": {"a": 4.245, "c": 5.36}, "sites": [["Nb", "2c", "1/3", "2/3", 0.25], ["Co", "2d", "1/3", "2/3", 0.75], ["Ir", "2a", 0, 0, 0]], "relaxed_in": "r²SCAN", "starting_structure": "a calculated one from the Open Quantum Materials Database"}, "ground_state": {"method": "r²SCAN", "program": "our DFT code", "energy_above_hull_meV_per_atom": 21, "magnetic_order": "antiferromagnetic"}, "run_times": {"this_property": ["Our DFT code, r²SCAN single point with Bader charges (6 atoms, 1,296 k-points, spin-polarised): 99 s on 4 vCPUs (AMD EPYC)."]}}